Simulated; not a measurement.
{"formula": "CuCrRuO6", "space_group": "P-31c", "property": "relaxed structure and formation energy", "method": {"name": "r²SCAN", "program": "dft", "known_error": "On oxides and halides in our tests, it missed measured formation enthalpies by 0.07 eV per atom and volumes by 1% on average. Its competing phases and elements may have used any of our builds. Put on one zero, their energies agreed within 0.13 meV per atom in nine of ten, but about one magnetic run in fifty ended in another state."}, "notes": ["A learned potential took the relaxation's first steps, and DFT finished it. No distortion of lower symmetry was looked for, except any that an order of spins or orbitals brings, so the crystal may be unstable against one.", "The hull is built from a list of measured and predicted phases of these elements, in the same method. Most of those were relaxed by a learned potential and then loosely by DFT, which in a few left the potential's cell as it was.", "In our tests the cohesive energies of 22 transition metals missed by 0.4 eV per atom on average, and a compound carries its elements' errors in proportion.", "Our list of phases has no other structure of this formula, so none was compared.", "r²SCAN binds monovalent Cu in oxides too weakly against divalent Cu and the metal, by about 0.1 eV for each Cu atom in our test against measurement. So it makes Cu₂O unstable against CuO and Cu, though the real one is stable.", "Without a U, r²SCAN can turn an insulating oxide or halide with moments into a metal.", "The calculation leaves out spin–orbit coupling, which is strong on Ru, and can change or remove the moments, and with them the order and any gap.", "r²SCAN can give a metal moments that are too large, or that the real one lacks, and can choose the wrong order."], "caution": "Some of these results are doubtful; see the notes after them.", "values": {"formation_energy_eV_per_atom": -1.23, "energy_above_hull_meV_per_atom": 133, "cohesive_energy_eV_per_atom": 4.64, "band_gap_eV": 0.0, "states_at_fermi_level_per_eV_per_atom": 0.26, "unenhanced_sommerfeld_coefficient_mJ_per_K2_per_mol_of_atoms": 0.6, "density_g_per_cm3": 5.8, "volume_Å3_per_atom": 9.95, "magnetic_order": "antiferromagnetic", "kind_of_order_is_decided_in_this_method": true, "net_moment_μB_per_formula_unit": 0.0, "dimensions_of_bonding": 3, "is_polar": false, "nearest_neighbours_Å": {"Cr–O": 1.88, "Ru–O": 1.93, "Cu–O": 2.05}, "neighbours": {"Cu": "6 O at 2.05 Å [CuO₆ octahedron, angles 87 to 93°]", "Cr": "6 O at 1.88 Å [CrO₆ octahedron, angles 85 to 92°]", "Ru": "6 O at 1.93 Å [RuO₆ octahedron, angles 82 to 94°]", "O": "1 Cr at 1.88 Å, 1 Ru at 1.93 Å and 1 Cu at 2.05 Å"}, "shortest_distances_of_other_pairs_Å": {"Cr–Ru": 2.83, "Cu–Cr": 3.55, "Cu–Ru": 3.55}, "lowest_mixture_of_other_formulas": [{"formula": "CuCrO4", "space_group": "C2/c", "share_of_atoms": 0.667, "formation_energy_eV_per_atom": -1.447, "structure_is_from": "our own calculations"}, {"formula": "RuO2", "space_group": "P4_2/mnm", "share_of_atoms": 0.333, "formation_energy_eV_per_atom": -1.193, "structure_is_from": "the Materials Project"}], "energy_above_that_mixture_meV_per_atom": 133}, "structure": {"cell": {"a": 4.901, "c": 8.605}, "sites": [["Cu", "2b", 0, 0, 0], ["Cr", "2c", "1/3", "2/3", 0.25], ["Ru", "2d", "2/3", "1/3", 0.25], ["O", "12i", -0.008, 0.3463, 0.6296]], "relaxed_in": "r²SCAN", "before_relaxation": {"source": "a calculated one from the Alexandria database", "space_group": "P-31c", "cell": {"a": 5.003, "c": 8.677}, "sites": [["Cu", "2b", 0, 0, 0], ["Cr", "2c", "1/3", "2/3", 0.25], ["Ru", "2d", "2/3", "1/3", 0.25], ["O", "12i", 0.0062, 0.3555, 0.6268]]}}, "notes_on_the_results": {"notes": ["The states at the Fermi level are averaged over about 0.1 eV. Its bands overlap so little that this average may be what gives it most of them, so they and the Sommerfeld coefficient are only rough.", "Through its 6 O, Cu shares corners with 6 Cr and 6 Ru. Through its 6 O, Cr shares edges with 3 Ru, and corners with 6 Cu. Through its 6 O, Ru shares edges with 3 Cr, and corners with 6 Cu.", "The formation energy is relative to fcc Cu, antiferromagnetic bcc Cr, hcp Ru and O₂ molecules.", "In its magnetic order, a distortion strains the crystal by up to 1.7% and shifts atoms by up to 0.07 Å, which is averaged out in the structure that is given. Before that averaging, Cu has 6 O (2 at 2.00, 2 at 2.02 and 2 at 2.12 Å); Cr has 6 O (2 at 1.83, 2 at 1.86 and 2 at 1.93 Å); Ru has 6 O (2 at 1.91, 2 at 1.93 and 2 at 1.94 Å).", "It has no gap, as the valence and conduction bands overlap, by at least 0.08 eV."]}, "run_times": {"relaxation_and_ground_state": ["The learned potential PET-OMat, first guess at the structure, which DFT may not use (18 atoms): 11 s on 4 vCPUs (AMD EPYC).", "r²SCAN single point, 2 runs (18 atoms, spin-polarised): 56 s (75 k-points) and 7.7 min (144 k-points, light settings) on 4 vCPUs (Intel Xeon).", "r²SCAN relaxation, 4 runs (spin-polarised): from 24 s (18 atoms, 320 k-points, 5 steps) to 69 s (18 atoms, 320 k-points, 7 steps) on 16 vCPUs, summing to 3.2 min.", "r²SCAN single point, 14 runs (18 atoms, 144 k-points, light settings): from 16 s to 83 s (spin-polarised) on 4 vCPUs, summing to 7.3 min.", "r²SCAN single point, 20 runs (spin-polarised): from 9 s (18 atoms, 144 k-points, light settings) to 56 s (36 atoms, 300 k-points) on 16 vCPUs, summing to 6.3 min.", "r²SCAN single point with band energies, 2 runs (36 atoms, 300 k-points, spin-polarised): 2.0 min (bands at 198 k-points) and 2.8 min (bands at 59 k-points) on 16 vCPUs.", "Together these used 4.9 vCPU-hours."]}}